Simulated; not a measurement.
{"formula": "Li4BiRhO6", "space_group": "C2", "property": "relaxed structure and formation energy", "method": {"name": "r²SCAN", "program": "dft", "known_error": "On oxides and halides in our tests, it missed measured formation enthalpies by 0.07 eV per atom and volumes by 1% on average. Its competing phases and elements may have used any of our builds. Put on one zero, their energies agreed within 0.13 meV per atom in nine of ten, but about one magnetic run in fifty ended in another state."}, "notes": ["A learned potential took the relaxation's first steps, and DFT finished it. No distortion of lower symmetry was looked for, except any that an order of spins or orbitals brings, so the crystal may be unstable against one.", "The values with spin–orbit coupling rest on a further run, with no atom moved. All the others leave it out. In our tests on four compounds of Pb, formation energies lay 0.12 eV per atom below measured enthalpies on average without the coupling, and 0.03 below with it.", "The hull is built from a list of measured and predicted phases of these elements, in the same method. Most of those were relaxed by a learned potential and then loosely by DFT, which in a few left the potential's cell as it was.", "In our tests the cohesive energies of 22 transition metals missed by 0.4 eV per atom on average, and a compound carries its elements' errors in proportion.", "Without spin–orbit coupling, which lowers free atoms of Tl, Pb, Bi and Po, the cohesive energy is too high.", "A label such as Li1 counts that element's sites, in the structure's order.", "The formation energy is relative to bcc Li, rhombohedral Bi, fcc Rh and O₂ molecules.", "Our list of phases has no other structure of this formula, so none was compared.", "In our tests on compounds of Rh, Ir, Pd, Pt or Au with oxygen or a halogen, the gap in r²SCAN was typically 30 to 50% narrower than HSE06's, which may itself be too wide."], "values": {"formation_energy_eV_per_atom": -1.636, "energy_above_hull_meV_per_atom": 0, "cohesive_energy_eV_per_atom": 4.23, "band_gap_eV": 1.21, "gap_is_direct": false, "least_direct_gap_eV": 1.42, "density_g_per_cm3": 6.05, "volume_Å3_per_atom": 9.97, "magnetic_order": "none", "formation_energy_with_spin_orbit_eV_per_atom": -1.598, "band_gap_with_spin_orbit_eV": 1.22, "least_direct_gap_with_spin_orbit_eV": 1.41, "dimensions_of_bonding": 3, "is_polar": true, "nearest_neighbours_Å": {"Li–O": 2.02, "Rh–O": 2.03, "Bi–O": 2.13}, "neighbours": {"Li1": "6 O (2 at 2.02, 2 at 2.08 and 2 at 2.54 Å) [LiO₆ octahedron, uneven bonds, angles 79 to 100°]", "Li2, Li3 and Li4": "6 O at 2.09 to 2.33 Å [LiO₆ octahedron, uneven bonds, angles 81 to 102°]", "Bi": "6 O (2 at 2.13, 2 at 2.14 and 2 at 2.15 Å) [BiO₆ octahedron, angles 82 to 94°]", "Rh": "6 O (2 at 2.03, 2 at 2.04 and 2 at 2.06 Å) [RhO₆ octahedron]", "O1 and O2": "1 Rh at 2.03 to 2.06 Å, 4 Li at 2.08 to 2.54 Å and 1 Bi at 2.13 to 2.14 Å", "O3": "4 Li at 2.02 to 2.20 Å, 1 Rh at 2.04 Å and 1 Bi at 2.15 Å"}, "shortest_distances_of_other_pairs_Å": {"Li–Li": 2.76, "Li–Rh": 2.85, "Li–Bi": 3.05, "Bi–Rh": 3.08}, "lowest_mixture_of_other_formulas": [{"formula": "Li2RhO3", "space_group": "C2/m", "share_of_atoms": 0.5, "formation_energy_eV_per_atom": -1.586, "structure_is_from": "the Materials Project"}, {"formula": "Li3BiO4", "space_group": "P4_2/mnm", "share_of_atoms": 0.333, "formation_energy_eV_per_atom": -1.675, "structure_is_from": "the Materials Project"}, {"formula": "LiBiO2", "space_group": "C2/c", "share_of_atoms": 0.167, "formation_energy_eV_per_atom": -1.602, "structure_is_from": "the Materials Project"}], "energy_above_that_mixture_meV_per_atom": -18}, "structure": {"cell": {"a": 5.289, "b": 9.312, "c": 5.121, "beta": 108.4}, "sites": [["Li", "2a", 0, 0, 0], ["Li", "2a", 0, 0.2966, 0], ["Li", "2a", 0, 0.6169, 0], ["Li", "2b", 0, 0.4689, 0.5], ["Bi", "2b", 0, 0.8036, 0.5], ["Rh", "2b", 0, 0.1349, 0.5], ["O", "4c", 0.2283, 0.9755, 0.7393], ["O", "4c", 0.2329, 0.2898, 0.7342], ["O", "4c", 0.245, 0.1391, 0.2631]], "relaxed_in": "r²SCAN", "before_relaxation": {"source": "a calculated one from the Open Quantum Materials Database", "space_group": "C2", "cell": {"a": 5.326, "b": 9.279, "c": 5.131, "beta": 109.42}, "sites": [["Li", "2a", 0, 0, 0], ["Li", "2a", 0, 0.3061, 0], ["Li", "2a", 0, 0.6281, 0], ["Li", "2b", 0, 0.4757, 0.5], ["Bi", "2b", 0, 0.8106, 0.5], ["Rh", "2b", 0, 0.1428, 0.5], ["O", "4c", 0.2356, 0.9837, 0.7438], ["O", "4c", 0.2369, 0.2989, 0.7404], ["O", "4c", 0.2406, 0.1442, 0.2614]]}}, "notes_on_the_results": {"notes": ["Through their 6 O, Li1 to Li3 each share edges with 8 Li, 2 Bi and 2 Rh, and corners with 2 Li (Li–O–Li 173 to 175°), 2 Bi and 2 Rh. Through its 6 O, Li4 shares edges with 6 Li, 3 Bi and 3 Rh, and corners with 6 Li (Li–O–Li 173 to 175°). Through its 6 O, Bi shares edges with 9 Li and 3 Rh, and corners with 6 Li. Through its 6 O, Rh shares edges with 9 Li and 3 Bi, and corners with 6 Li.", "The relaxed crystal is itself among the listed phases, one from OQMD.", "No moments survive from a start with parallel spins.", "The band gap is indirect, from the zone-boundary point k = (0, 1, 0.5) to Γ. The least direct gap lies at Γ. Here k is in the reciprocal axes of the conventional cell."]}, "run_times": {"relaxation_and_ground_state": ["The learned potential PET-MAD, first guess at the structure, which DFT may not use (12 atoms): 12 s on 4 vCPUs (AMD EPYC).", "r²SCAN single point, 3 runs (12 atoms): from 11 s (60 k-points) to 37 s (336 k-points) on 4 vCPUs (Intel Xeon), summing to 70 s.", "r²SCAN relaxation (12 atoms, 80 k-points, 6 steps): 36 s on 4 vCPUs (Intel Xeon).", "r²SCAN single point with band energies (12 atoms, 80 k-points, bands at 151 k-points): 10 s on 16 vCPUs (Intel Xeon).", "r²SCAN single point with band energies (12 atoms, 80 k-points, bands at 15 k-points): 14 s on 4 vCPUs (Intel Xeon).", "r²SCAN+SOC single point with band energies (12 atoms, 60 k-points, bands at 10 k-points): 9 s on 16 vCPUs (Intel Xeon).", "Together these used 14 vCPU-minutes."]}}